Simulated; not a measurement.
{"formula": "RbPbTaS4", "space_group": "P2_1/m", "property": "effective masses", "method": {"name": "r²SCAN+rVV10 without spin–orbit coupling or phonons, as the bare bands' conductivity masses, averaged over each edge's carriers at 300 K", "program": "The DFT code and BoltzTraP2 26.3.1", "known_error": "Without spin–orbit coupling, masses in compounds of Tl, Pb, Bi, Po or At can be far off, and in our tests on two lead chalcogenides were about four times the measured ones or more."}, "notes": ["A carrier's mass is the harmonic mean over directions.", "The distance to the next band is the least at one k-point, among the states within 0.1 eV of the edge.", "Spin–orbit coupling on its heavy atoms can change the masses markedly.", "Coordinates of k are in the reciprocal axes of the conventional cell.", "The remaining notes are on the crystal's structure and ground state.", "The gap in r²SCAN+rVV10 is typically 20 to 30% too narrow, by our tests.", "With spin–orbit coupling a gap in r²SCAN+rVV10 is usually too narrow, so it needn't be nearer the real one than the gap without."], "structure": {"cell": {"a": 6.952, "b": 6.959, "c": 8.859, "beta": 107.42}, "sites": [["Rb", "2e", 0.228, 0.25, 0.4364], ["Pb", "2e", 0.2593, 0.25, 0.9472], ["Ta", "2e", 0.7138, 0.25, 0.8178], ["S", "2e", 0.9084, 0.25, 0.6528], ["S", "2e", 0.9149, 0.25, 0.0721], ["S", "4f", 0.4984, 0.0059, 0.2235]], "relaxed_in": "r²SCAN+rVV10", "starting_structure": "a calculated one from the Alexandria database"}, "values": {"electron_mass_mₑ": 2.1, "electron_masses_by_direction_mₑ": {"at 6° from a": 1.3, "along b": 1.8, "at 6° from the normal to the ab plane": 13}, "electron_density_of_states_mass_mₑ": 3.8, "effective_density_of_conduction_states_at_300_K_per_cm3": 1.8e+20, "conduction_bottom_at": "near k = (0.5, 0.14, −0.47)", "distance_to_the_next_conduction_band_eV": 0.0, "hole_mass_mₑ": 1.3, "hole_masses_by_direction_mₑ": {"at 10° from the normal to the bc plane": 1.0, "along b": 1.1, "at 10° from c": 2.4}, "hole_density_of_states_mass_mₑ": 2.1, "effective_density_of_valence_states_at_300_K_per_cm3": 7.5e+19, "valence_top_at": "near k = (0.5, 0.38, −0.01)", "distance_to_the_next_valence_band_eV": 0.0}, "ground_state": {"method": "r²SCAN+rVV10", "program": "dft", "energy_above_hull_meV_per_atom": 18, "magnetic_order": "none"}, "run_times": {"this_property": ["r²SCAN+rVV10 single point with band energies, 6 runs (14 atoms, 24 k-points): from 9 s (bands at 254 k-points) to 37 s (bands at 320 k-points) on 16 vCPUs, summing to 2.0 min.", "r²SCAN+rVV10 single point with band energies (14 atoms, 24 k-points, bands at 2 k-points): 20 s on 4 vCPUs (Intel Xeon).", "BoltzTraP2, band interpolation and Boltzmann transport (14 atoms, 10 bands, 752 irreducible k-points): 19 s on 4 vCPUs (AMD EPYC).", "Together these used 35 vCPU-minutes."]}}